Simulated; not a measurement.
{"series": "Ions by the loss of C4H6 from M(C4H6), in the gas", "what_changes": "the central atom, M", "about": "These values are gathered from the members' own records, and the series may have further members that aren't given here. A pair of members is compared in the methods that have both. The methods disagree on it if two put it in opposite orders, each by more than any stated margin, and it's otherwise too close to tell if one is within that margin. Signs are counted likewise. A percentage is null where the mean size is within the margin. Agreement between methods doesn't show that they're right.", "quantities": [{"quantity": "the threshold at 0 K of dissociative ionisation, in eV", "methods_and_checks": ["A threshold is the least energy that an electron has to bring for the parts at rest, with no barrier or resonance calculated, and a negative one means that the step gives out energy. Single points in PySCF, in a triple-zeta basis with diffuse functions (quadruple zeta for CCSD(T)), on ωB97X-D3(BJ) structures, with a shared spin–orbit shift and, unless the value is vertical, zero-point energy. A member may never have been made. Each ion has the lowest form that any start reached. Other isomers weren't searched for, and may lie lower. The check that follows covers only the members that are marked as within it. On 16 measured thresholds of dissociative ionisation (of halomethanes, three hydrides and three carbonyls), ωB97M-V is off by a mean of 0.25 eV (2.1%), which passes the limit of 3% that was set beforehand, as do its trends."], "members": [{"member": "e⁻ + Mo(C4H6) → Mo⁺ + 1,3-C4H6 + 2 e⁻", "note": "The methods disagree on the spin of Mo(C4H6): the quintet is lower in PBE0-D3(BJ) and r²SCAN-D4, by up to 0.14 eV. The relaxed Mo(C4H6) is taken as the triplet in every method. CCSD(T) is unsure, since its triples move it by 0.75 eV for this value.", "ωB97M-V": 8.07, "PBE0-D3(BJ)": 8.37, "r²SCAN-D4": 8.58, "B2GP-PLYP-D3(BJ)": 8.39, "CCSD(T)": 8.25}, {"member": "e⁻ + Fe(C4H6) → Fe⁺ + 1,3-C4H6 + 2 e⁻", "note": "The methods disagree on the spin of Fe⁺: the quartet is lower in ωB97M-V, by up to 0.13 eV. The relaxed Fe⁺ is taken as the sextet in every method.", "ωB97M-V": 8.81, "PBE0-D3(BJ)": 8.84, "r²SCAN-D4": 9.33, "B2GP-PLYP-D3(BJ)": 8.43, "CCSD(T)": 8.8}, {"member": "e⁻ + Ru(C4H6) → Ru⁺ + 1,3-C4H6 + 2 e⁻", "note": "ωB97M-V is 0.49 eV from CCSD(T) for this value, so the main value is unsure. CCSD(T) is unsure, since its triples move it by 0.91 eV for this value. Its own record has more doubts.", "ωB97M-V": 9.19, "PBE0-D3(BJ)": 9.57, "r²SCAN-D4": 9.96, "B2GP-PLYP-D3(BJ)": 9.7, "CCSD(T)": 9.68}, {"member": "e⁻ + Rh(C4H6) → Rh⁺ + 1,3-C4H6 + 2 e⁻", "note": "ωB97M-V is 0.39 eV from CCSD(T) for this value, so the main value is unsure. CCSD(T) is unsure, since its triples move it by 0.76 eV for this value. Its own record has more doubts.", "ωB97M-V": 9.2, "PBE0-D3(BJ)": 9.56, "r²SCAN-D4": 9.94, "B2GP-PLYP-D3(BJ)": 9.57, "CCSD(T)": 9.59}, {"member": "e⁻ + Ir(C4H6) → Ir⁺ + 1,3-C4H6 + 2 e⁻", "note": "The methods disagree on the spin of Ir⁺: the triplet is lower in ωB97M-V, by up to 0.13 eV. The relaxed Ir⁺ is taken as the quintet in every method. CCSD(T) is unsure, since its triples move it by 0.76 eV for this value. Its own record has more doubts.", "ωB97M-V": 10.86, "PBE0-D3(BJ)": 11.12, "r²SCAN-D4": 11.36, "B2GP-PLYP-D3(BJ)": 11.18, "CCSD(T)": 10.95}], "agreement": {"margin": 0.05, "all methods": {"on_each_member's_sign": {"agree": 5, "disagree": 0}, "on_each_pair's_order": {"agree": 8, "disagree": 0, "too_close_to_tell": 2}}, "PBE0-D3(BJ) against ωB97M-V": {"on_each_member's_sign": {"agree": 5, "disagree": 0}, "on_each_pair's_order": {"agree": 9, "disagree": 0, "too_close_to_tell": 1}, "mean_difference": 0.266, "mean_absolute_difference_as_percent_of_the_mean_size": 2.9, "mean_absolute_difference_in_changes_between_members_as_percent_of_their_mean_size": 13.4}, "r²SCAN-D4 against ωB97M-V": {"on_each_member's_sign": {"agree": 5, "disagree": 0}, "on_each_pair's_order": {"agree": 9, "disagree": 0, "too_close_to_tell": 1}, "mean_difference": 0.608, "mean_absolute_difference_as_percent_of_the_mean_size": 6.6, "mean_absolute_difference_in_changes_between_members_as_percent_of_their_mean_size": 12.9}, "B2GP-PLYP-D3(BJ) against ωB97M-V": {"on_each_member's_sign": {"agree": 5, "disagree": 0}, "on_each_pair's_order": {"agree": 8, "disagree": 0, "too_close_to_tell": 2}, "mean_difference": 0.228, "mean_absolute_difference_as_percent_of_the_mean_size": 4.1, "mean_absolute_difference_in_changes_between_members_as_percent_of_their_mean_size": 30.7}, "CCSD(T) against ωB97M-V": {"on_each_member's_sign": {"agree": 5, "disagree": 0}, "on_each_pair's_order": {"agree": 9, "disagree": 0, "too_close_to_tell": 1}, "mean_difference": 0.228, "mean_absolute_difference_as_percent_of_the_mean_size": 2.5, "mean_absolute_difference_in_changes_between_members_as_percent_of_their_mean_size": 21.8}}}, {"quantity": "the threshold at 0 K of dissociative attachment, with the electron on what remains, in eV", "methods_and_checks": ["A threshold is the least energy that an electron has to bring for the parts at rest, with no barrier or resonance calculated, and a negative one means that the step gives out energy. Single points in PySCF, in a triple-zeta basis with diffuse functions (quadruple zeta for CCSD(T)), on ωB97X-D3(BJ) structures, with a shared spin–orbit shift and, unless the value is vertical, zero-point energy. A member may never have been made. Each ion has the lowest form that any start reached. Other isomers weren't searched for, and may lie lower. Thresholds of attachment aren't checked against measurements."], "members": [{"member": "e⁻ + Mo(C4H6) → Mo⁻ + 1,3-C4H6", "note": "The methods disagree on the spin of Mo(C4H6): the quintet is lower in PBE0-D3(BJ) and r²SCAN-D4, by up to 0.14 eV. The relaxed Mo(C4H6) is taken as the triplet in every method.", "ωB97M-V": 0.54, "PBE0-D3(BJ)": 0.83, "r²SCAN-D4": 0.78, "B2GP-PLYP-D3(BJ)": 0.85, "CCSD(T)": 0.46}, {"member": "e⁻ + Fe(C4H6) → Fe⁻ + 1,3-C4H6", "note": "ωB97M-V is 0.36 eV from CCSD(T) for this value, so the main value is unsure.", "ωB97M-V": 0.64, "PBE0-D3(BJ)": 0.95, "r²SCAN-D4": 1.13, "B2GP-PLYP-D3(BJ)": 0.57, "CCSD(T)": 1.0}, {"member": "e⁻ + Ru(C4H6) → Ru⁻ + 1,3-C4H6", "note": "One determinant may give only part of the spin–orbit lowering of the free Ru⁻, so thresholds that produce it may be too high.", "ωB97M-V": 1.36, "PBE0-D3(BJ)": 1.49, "r²SCAN-D4": 1.6, "B2GP-PLYP-D3(BJ)": 1.69, "CCSD(T)": 1.44}, {"member": "e⁻ + Rh(C4H6) → Rh⁻ + 1,3-C4H6", "note": "One determinant may give only part of the spin–orbit lowering of the free Rh⁻, so thresholds that produce it may be too high.", "ωB97M-V": 1.09, "PBE0-D3(BJ)": 1.13, "r²SCAN-D4": 1.23, "B2GP-PLYP-D3(BJ)": 1.2, "CCSD(T)": 1.02}, {"member": "e⁻ + Ir(C4H6) → Ir⁻ + 1,3-C4H6", "ωB97M-V": 0.61, "PBE0-D3(BJ)": 0.85, "r²SCAN-D4": 0.93, "B2GP-PLYP-D3(BJ)": 0.87, "CCSD(T)": 0.63}], "agreement": {"margin": 0.05, "all methods": {"on_each_member's_sign": {"agree": 5, "disagree": 0}, "on_each_pair's_order": {"agree": 6, "disagree": 2, "too_close_to_tell": 2}}, "PBE0-D3(BJ) against ωB97M-V": {"on_each_member's_sign": {"agree": 5, "disagree": 0}, "on_each_pair's_order": {"agree": 8, "disagree": 0, "too_close_to_tell": 2}, "mean_difference": 0.202, "mean_absolute_difference_as_percent_of_the_mean_size": 23.8, "mean_absolute_difference_in_changes_between_members_as_percent_of_their_mean_size": 33.0}, "r²SCAN-D4 against ωB97M-V": {"on_each_member's_sign": {"agree": 5, "disagree": 0}, "on_each_pair's_order": {"agree": 9, "disagree": 0, "too_close_to_tell": 1}, "mean_difference": 0.286, "mean_absolute_difference_as_percent_of_the_mean_size": 33.7, "mean_absolute_difference_in_changes_between_members_as_percent_of_their_mean_size": 36.8}, "B2GP-PLYP-D3(BJ) against ωB97M-V": {"on_each_member's_sign": {"agree": 5, "disagree": 0}, "on_each_pair's_order": {"agree": 7, "disagree": 1, "too_close_to_tell": 2}, "mean_difference": 0.188, "mean_absolute_difference_as_percent_of_the_mean_size": 25.5, "mean_absolute_difference_in_changes_between_members_as_percent_of_their_mean_size": 47.2}, "CCSD(T) against ωB97M-V": {"on_each_member's_sign": {"agree": 5, "disagree": 0}, "on_each_pair's_order": {"agree": 8, "disagree": 0, "too_close_to_tell": 2}, "mean_difference": 0.062, "mean_absolute_difference_as_percent_of_the_mean_size": 14.4, "mean_absolute_difference_in_changes_between_members_as_percent_of_their_mean_size": 48.6}}}]}